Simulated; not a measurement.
{"material": "TaIr on 3C-SiC(110)", "family": "contacts to silicon carbide", "design": {"semiconductor": "3C-SiC", "face": "(110)", "contact": "TaIr"}, "name": "TaIr on 3C-SiC(110)", "semiconductor": "3C-SiC", "semiconductor_face": "(110)", "contact": "TaIr", "contact_structure": "relaxed from COD 1523600", "contact_space_group": "Pmma", "spin": "none, so any magnetic order is left out", "terminating_element": null, "segregated_element": null, "method": "Periodic cells of alternating semiconductor and contact, each with two interfaces and its own orientation of the contact, which takes the strain. The learned potential PET-MAD chose each cell's endings and arrangement. Our DFT code then relaxed all but the semiconductor's middle in r²SCAN (PAW, 480 eV). A barrier joins r²SCAN's Fermi level to the bulk's HSE06 band edges through the electrostatic potential in that middle, with spin–orbit coupling in the valence edge. It and the interface energy are means of the cell's two interfaces. The interface energy is against the bulk semiconductor and the strained contact, whose strain energy is the learned potential's, at the chemical potentials given, which are in the middle of any range that is left free, and against the pure element for any added atoms. That with no reservoir has each cell at the potentials that favour it least, of those that the two crystals allow. A relaxation has settled once its forces are under 0.12 eV/Å and the next step promises under 0.03 eV, or once they are under 0.35 eV/Å and two steps have gained under 0.03 eV.", "check_against_measurements": {"summary": "This method failed its comparison with measurements on such contacts. Against 8 published barriers of cleanly laid or reacted contacts on bare 6H-SiC, it was 0.39 eV off (root mean square), and 0.18 eV too high on average. Seven more, on oxygen-covered 3C-SiC, were 0.71 eV too low. Over all 15, the difference between two contacts was 0.51 eV off, which is worse than the 0.41 eV of predicting none, and had the right sign in only 12 of 23 pairs that differ by 0.2 eV or more. Most compounds, and interface energies, are unchecked. The calculated gaps are 0.11 to 0.14 eV under the measured ones in Hara's thesis (Kyoto University). So these values are this method's, and aren't known to be a real contact's.", "properties": {}}, "notes": ["with one cell, the barrier is that of the arrangement found, and another search could give a different one", "every interface is clean and at 0 K; the search lets the outer 3 to 4 Å of each crystal mix, which for a reactive metal can take up most or all of the contact, as that may be only 11 Å thick", "the search is short and can miss the lowest arrangement, and the barriers have no image lowering or band bending", "the k-mesh is shifted to leave out the zone's centre, so states at a band's very edge aren't sampled; a negative barrier means that the Fermi level lies in the band, and its size is rough", "VASP supplied the band edges' small steps from the k-mesh to the true extrema, and the spin–orbit shift"], "electron_barrier_eV": 0.76, "hole_barrier_eV": 1.47, "hse06_band_gap_eV": 2.22, "interface_energy_J_per_m2": 1.92, "interface_energy_with_no_reservoir_J_per_m2": 1.96, "values_are": "means over the cells", "cells_without_a_result": 0, "barrier_standard_error_eV": 0.27, "barrier_standard_error_is": "from the 0.27 eV by which such a contact's cells usually scatter", "chemical_potentials_against_the_elements_eV": {"Si": -0.36, "C": -0.36, "Ta": -0.64, "Ir": -0.64}, "cells": [{"contact_face": "(100)", "contact_strains_percent": [2.2, -5.0], "area_angstrom2": 67.0, "formula": "C64Ir30Si65Ta30", "electron_barrier_eV": 0.76, "hole_barrier_eV": 1.47, "interface_energy_J_per_m2": 1.92, "rough_electron_barriers_at_the_semiconductors_upper_and_lower_faces_from_the_field_in_its_middle_eV": [0.63, 0.88], "k_mesh": [6, 2, 1], "largest_force_eV_per_angstrom": 0.106, "relaxation_settled": true, "thickest_mixed_layer_angstrom": 0.0, "contact_atoms": 60, "contact_atoms_over_3.6_angstrom_from_the_semiconductors": 40, "structure_from_the_learned_potential": {"lattice_angstrom": [[3.079, 4.354, 0.0], [-9.236, 8.707, 0.0], [-4.982, 3.89, 34.592]], "species": ["Ir", "Ir", "Ta", "Ta", "Ta", "Ta", "Ir", "Ir", "Ta", "Ir", "Ir", "Ir", "Ir", "Ta", "Ir", "Ir", "Ta", "Ta", "Ta", "Ta", "Si", "C", "Si", "Si", "C", "Si", "Si", "C", "C", "C", "Si", "Si", "C", "C", "C", "C", "Si", "C", "Si", "Si", "C", "C", "Si", "Si", "Si", "Si", "C", "C", "Si", "C", "Si", "C", "Si", "C", "Si", "C", "Si", "C", "Si", "C", "Si", "C", "Si", "C", "Si", "C", "Si", "C", "Si", "C", "Si", "C", "Si", "C", "Si", "C", "Si", "C", "Si", "C", "Si", "C", "Si", "C", "Si", "C", "Si", "C", "Si", "C", "Si", "C", "Si", "C", "Si", "C", "Si", "C", "Si", "C", "Si", "C", "Si", "C", "Si", "C", "Si", "C", "Si", "C", "Si", "C", "Si", "C", "Si", "C", "Si", "C", "Si", "C", "Si", "C", "Si", "C", "Si", "C", "Si", "C", "Si", "C", "Si", "Si", "C", "Si", "C", "C", "C", "C", "Si", "Si", "C", "C", "Si", "C", "Si", "Si", "C", "Si", "Si", "Ir", "Ta", "Ir", "Ta", "Ta", "Ta", "Ta", "Ir", "Ir", "Ir", "Ta", "Ir", "Ir", "Ta", "Ta", "Ir", "Ta", "Ta", "Ir", "Ir", "Ta", "Ta", "Ta", "Ta", "Ta", "Ir", "Ir", "Ir", "Ir", "Ir", "Ir", "Ir", "Ir", "Ir", "Ir", "Ta", "Ta", "Ta", "Ta", "Ta"], "cartesian_positions_angstrom": [[-1.068, 3.983, -14.672], [-7.672, 7.556, -14.589], [1.853, 3.557, -14.635], [-6.098, 9.725, -14.562], [0.522, 6.081, -14.638], [-4.951, 7.1, -14.618], [-3.378, 9.266, -14.525], [-2.129, 6.701, -14.601], [-3.7, 4.549, -14.57], [0.221, 1.441, -14.368], [0.322, 3.634, -12.401], [-6.183, 8.034, -12.327], [-6.038, 12.299, -12.317], [-3.378, 7.492, -12.323], [-0.507, 7.513, -12.314], [-4.96, 5.496, -12.179], [-1.666, 5.187, -12.14], [-4.538, 10.154, -11.96], [-1.467, 1.693, -11.946], [-7.582, 10.203, -11.888], [0.057, 4.319, -10.064], [-1.593, 5.309, -10.036], [-9.22, 8.708, -10.025], [-3.187, 4.235, -10.051], [-4.607, 5.423, -10.002], [-6.119, 8.717, -9.989], [-3.079, 8.782, -9.978], [1.557, 5.464, -9.928], [-4.614, 9.849, -9.887], [-7.68, 9.793, -9.866], [-1.569, 6.454, -8.534], [-4.611, 6.533, -8.526], [-3.073, 7.59, -8.498], [0.007, 3.264, -8.475], [-3.112, 3.189, -8.484], [-6.139, 7.62, -8.456], [-1.535, 2.186, -8.455], [-6.157, 11.988, -8.453], [-4.613, 10.926, -8.429], [1.549, 2.197, -8.428], [-4.617, 5.439, -6.962], [-1.558, 5.417, -6.95], [-3.1, 4.328, -6.953], [-3.074, 8.703, -6.945], [0.001, 4.363, -6.936], [-6.145, 8.722, -6.919], [-4.608, 9.805, -6.91], [1.541, 5.452, -6.913], [0.005, 0.021, -6.916], [-7.689, 9.807, -6.897], [-4.612, 10.888, -5.38], [-6.151, 7.619, -5.389], [-1.546, 6.518, -5.405], [-3.088, 3.26, -5.396], [-4.616, 6.524, -5.406], [-3.077, 7.615, -5.4], [-7.694, 10.893, -5.375], [-6.153, 11.977, -5.385], [-1.542, 2.182, -5.383], [-0.001, 3.272, -5.392], [-6.157, 8.708, -3.848], [-4.618, 9.796, -3.848], [-3.079, 4.354, -3.848], [-1.539, 5.442, -3.848], [-3.079, 8.708, -3.848], [-4.618, 5.442, -3.848], [-9.236, 8.708, -3.848], [-7.696, 9.796, -3.848], [0.0, 4.354, -3.848], [1.539, 5.442, -3.848], [-4.618, 10.884, -2.309], [-6.157, 7.619, -2.309], [-1.539, 6.531, -2.309], [-3.079, 3.265, -2.309], [-4.618, 6.531, -2.309], [-3.079, 7.619, -2.309], [-7.696, 10.884, -2.309], [-6.157, 11.973, -2.309], [-1.539, 2.177, -2.309], [0.0, 3.265, -2.309], [-6.157, 8.708, -0.77], [-4.618, 9.796, -0.77], [-3.079, 4.354, -0.77], [-1.539, 5.442, -0.77], [-3.079, 8.708, -0.77], [-4.618, 5.442, -0.77], [-9.236, 8.708, -0.77], [-7.696, 9.796, -0.77], [0.0, 4.354, -0.77], [1.539, 5.442, -0.77], [-4.618, 10.884, 0.77], [-6.157, 7.619, 0.77], [-1.539, 6.531, 0.77], [-3.079, 3.265, 0.77], [-4.618, 6.531, 0.77], [-3.079, 7.619, 0.77], [-7.696, 10.884, 0.77], [-6.157, 11.973, 0.77], [-1.539, 2.177, 0.77], [0.0, 3.265, 0.77], [-6.157, 8.708, 2.309], [-4.618, 9.796, 2.309], [-3.079, 4.354, 2.309], [-1.539, 5.442, 2.309], [-3.079, 8.708, 2.309], [-4.618, 5.442, 2.309], [-9.236, 8.708, 2.309], [-7.696, 9.796, 2.309], [0.0, 4.354, 2.309], [1.539, 5.442, 2.309], [-4.618, 10.884, 3.848], [-6.157, 7.619, 3.848], [-1.539, 6.531, 3.848], [-3.079, 3.265, 3.848], [-4.618, 6.531, 3.848], [-3.079, 7.619, 3.848], [-7.696, 10.884, 3.848], [-6.157, 11.973, 3.848], [-1.539, 2.177, 3.848], [0.0, 3.265, 3.848], [-6.147, 8.698, 5.38], [-4.616, 9.786, 5.364], [-3.078, 4.358, 5.384], [-1.54, 5.449, 5.415], [-3.089, 8.691, 5.392], [-4.625, 5.427, 5.443], [-9.236, 8.723, 5.38], [-7.687, 9.793, 5.368], [0.004, 4.362, 5.396], [1.537, 5.456, 5.376], [-4.638, 10.9, 6.879], [1.546, 2.19, 6.896], [-3.078, 3.269, 6.917], [-1.526, 2.181, 6.924], [-6.157, 11.975, 6.906], [-6.156, 7.573, 6.917], [-3.085, 7.568, 6.946], [0.005, 3.258, 6.937], [-1.526, 6.51, 6.991], [-4.635, 6.47, 7.066], [-4.698, 9.814, 8.311], [-7.681, 9.786, 8.336], [-3.233, 8.726, 8.39], [1.581, 5.404, 8.357], [-3.094, 4.369, 8.434], [-6.16, 8.691, 8.418], [-1.474, 5.435, 8.534], [-9.198, 8.683, 8.482], [0.061, 4.307, 8.528], [-4.743, 5.409, 9.754], [-7.485, 10.144, 10.361], [-0.652, 7.208, 10.208], [-4.437, 10.096, 10.423], [-1.493, 1.553, 10.382], [-1.847, 4.866, 10.73], [-3.323, 7.346, 10.75], [-6.028, 7.838, 10.664], [-5.965, 12.307, 10.784], [0.248, 3.462, 10.832], [-1.084, 8.242, 12.581], [0.048, 1.373, 12.745], [-4.199, 8.411, 12.898], [-5.592, 6.113, 12.884], [0.12, 5.86, 12.851], [-5.538, 10.688, 12.965], [-7.155, 8.486, 12.96], [1.692, 3.567, 13.026], [-2.685, 6.079, 13.189], [-1.4, 3.636, 13.246], [-4.314, 10.22, 15.255], [-8.72, 8.219, 15.342], [-0.708, 2.038, 15.302], [-1.925, 4.862, 15.489], [-3.067, 7.729, 15.25], [-5.811, 7.973, 15.303], [-7.271, 10.474, 15.159], [0.681, 4.424, 15.323], [-0.425, 7.099, 15.206], [-4.536, 5.43, 15.359], [-3.205, 9.105, 17.626], [-7.554, 7.353, 17.637], [0.482, 1.273, 17.677], [-0.776, 3.886, 17.717], [-2.022, 6.522, 17.604], [-6.08, 9.644, 17.536], [1.916, 3.567, 17.601], [0.683, 6.169, 17.686], [-3.631, 4.399, 17.863], [-4.855, 7.024, 17.672]]}, "structure_relaxed_in_r2scan": {"lattice_angstrom": [[3.079, 4.354, 0.0], [-9.236, 8.707, 0.0], [-4.987, 3.892, 34.551]], "species": ["Ir", "Ir", "Ta", "Ta", "Ta", "Ta", "Ir", "Ir", "Ta", "Ir", "Ir", "Ir", "Ir", "Ta", "Ir", "Ir", "Ta", "Ta", "Ta", "Ta", "Si", "C", "Si", "Si", "C", "Si", "Si", "C", "C", "C", "Si", "Si", "C", "C", "C", "C", "Si", "C", "Si", "Si", "C", "C", "Si", "Si", "Si", "Si", "C", "C", "Si", "C", "Si", "C", "Si", "C", "Si", "C", "Si", "C", "Si", "C", "Si", "C", "Si", "C", "Si", "C", "Si", "C", "Si", "C", "Si", "C", "Si", "C", "Si", "C", "Si", "C", "Si", "C", "Si", "C", "Si", "C", "Si", "C", "Si", "C", "Si", "C", "Si", "C", "Si", "C", "Si", "C", "Si", "C", "Si", "C", "Si", "C", "Si", "C", "Si", "C", "Si", "C", "Si", "C", "Si", "C", "Si", "C", "Si", "C", "Si", "C", "Si", "C", "Si", "C", "Si", "C", "Si", "C", "Si", "C", "Si", "C", "Si", "Si", "C", "Si", "C", "C", "C", "C", "Si", "Si", "C", "C", "Si", "C", "Si", "Si", "C", "Si", "Si", "Ir", "Ta", "Ir", "Ta", "Ta", "Ta", "Ta", "Ir", "Ir", "Ir", "Ta", "Ir", "Ir", "Ta", "Ta", "Ir", "Ta", "Ta", "Ir", "Ir", "Ta", "Ta", "Ta", "Ta", "Ta", "Ir", "Ir", "Ir", "Ir", "Ir", "Ir", "Ir", "Ir", "Ir", "Ir", "Ta", "Ta", "Ta", "Ta", "Ta"], "cartesian_positions_angstrom": [[-1.12, 3.919, -14.597], [-7.7, 7.509, -14.539], [1.855, 3.528, -14.622], [-6.12, 9.684, -14.585], [0.485, 6.007, -14.671], [-4.975, 7.041, -14.648], [-3.409, 9.235, -14.524], [-2.155, 6.638, -14.569], [-3.729, 4.471, -14.599], [0.187, 1.42, -14.291], [0.328, 3.627, -12.406], [-6.187, 8.078, -12.333], [-6.055, 12.272, -12.302], [-3.4, 7.468, -12.373], [-0.483, 7.5, -12.318], [-4.966, 5.509, -12.122], [-1.658, 5.178, -12.098], [-4.52, 10.182, -11.9], [-1.498, 1.672, -11.93], [-7.59, 10.198, -11.854], [0.053, 4.325, -10.046], [-1.598, 5.31, -10.019], [-9.232, 8.704, -10.001], [-3.184, 4.228, -10.047], [-4.608, 5.404, -9.98], [-6.125, 8.715, -9.986], [-3.08, 8.768, -9.974], [1.554, 5.454, -9.917], [-4.615, 9.835, -9.87], [-7.691, 9.788, -9.856], [-1.567, 6.453, -8.519], [-4.622, 6.523, -8.513], [-3.078, 7.576, -8.497], [0.008, 3.261, -8.472], [-3.112, 3.19, -8.481], [-6.144, 7.618, -8.458], [-1.535, 2.184, -8.45], [-6.159, 11.979, -8.444], [-4.616, 10.923, -8.422], [1.546, 2.194, -8.419], [-4.622, 5.434, -6.953], [-1.559, 5.414, -6.942], [-3.1, 4.327, -6.95], [-3.077, 8.701, -6.947], [0.001, 4.361, -6.936], [-6.147, 8.724, -6.922], [-4.607, 9.804, -6.906], [1.541, 5.451, -6.908], [0.003, 0.019, -6.915], [-7.69, 9.805, -6.893], [-4.613, 10.888, -5.379], [-6.151, 7.619, -5.389], [-1.549, 6.518, -5.402], [-3.089, 3.256, -5.393], [-4.618, 6.523, -5.403], [-3.082, 7.615, -5.398], [-7.694, 10.892, -5.374], [-6.154, 11.976, -5.382], [-1.541, 2.182, -5.383], [0.0, 3.27, -5.389], [-6.157, 8.708, -3.848], [-4.618, 9.796, -3.848], [-3.079, 4.354, -3.848], [-1.539, 5.442, -3.848], [-3.079, 8.708, -3.848], [-4.618, 5.442, -3.848], [-9.236, 8.708, -3.848], [-7.696, 9.796, -3.848], [0.0, 4.354, -3.848], [1.539, 5.442, -3.848], [-4.618, 10.884, -2.309], [-6.157, 7.619, -2.309], [-1.539, 6.531, -2.309], [-3.079, 3.265, -2.309], [-4.618, 6.531, -2.309], [-3.079, 7.619, -2.309], [-7.696, 10.884, -2.309], [-6.157, 11.973, -2.309], [-1.539, 2.177, -2.309], [0.0, 3.265, -2.309], [-6.157, 8.708, -0.77], [-4.618, 9.796, -0.77], [-3.079, 4.354, -0.77], [-1.539, 5.442, -0.77], [-3.079, 8.708, -0.77], [-4.618, 5.442, -0.77], [-9.236, 8.708, -0.77], [-7.696, 9.796, -0.77], [0.0, 4.354, -0.77], [1.539, 5.442, -0.77], [-4.618, 10.884, 0.77], [-6.157, 7.619, 0.77], [-1.539, 6.531, 0.77], [-3.079, 3.265, 0.77], [-4.618, 6.531, 0.77], [-3.079, 7.619, 0.77], [-7.696, 10.884, 0.77], [-6.157, 11.973, 0.77], [-1.539, 2.177, 0.77], [0.0, 3.265, 0.77], [-6.157, 8.708, 2.309], [-4.618, 9.796, 2.309], [-3.079, 4.354, 2.309], [-1.539, 5.442, 2.309], [-3.079, 8.708, 2.309], [-4.618, 5.442, 2.309], [-9.236, 8.708, 2.309], [-7.696, 9.796, 2.309], [0.0, 4.354, 2.309], [1.539, 5.442, 2.309], [-4.618, 10.884, 3.848], [-6.157, 7.619, 3.848], [-1.539, 6.531, 3.848], [-3.079, 3.265, 3.848], [-4.618, 6.531, 3.848], [-3.079, 7.619, 3.848], [-7.696, 10.884, 3.848], [-6.157, 11.973, 3.848], [-1.539, 2.177, 3.848], [0.0, 3.265, 3.848], [-6.151, 8.704, 5.382], [-4.616, 9.785, 5.362], [-3.08, 4.356, 5.382], [-1.542, 5.448, 5.41], [-3.089, 8.692, 5.391], [-4.625, 5.429, 5.427], [-9.237, 8.724, 5.384], [-7.69, 9.796, 5.366], [0.003, 4.361, 5.402], [1.536, 5.458, 5.379], [-4.643, 10.895, 6.88], [1.55, 2.191, 6.891], [-3.087, 3.268, 6.911], [-1.528, 2.183, 6.93], [-6.157, 11.976, 6.904], [-6.163, 7.572, 6.914], [-3.081, 7.574, 6.952], [0.006, 3.257, 6.94], [-1.529, 6.505, 6.991], [-4.643, 6.489, 7.019], [-4.695, 9.798, 8.303], [-7.683, 9.782, 8.324], [-3.19, 8.768, 8.377], [1.578, 5.416, 8.373], [-3.097, 4.354, 8.433], [-6.157, 8.687, 8.419], [-1.479, 5.43, 8.535], [-9.204, 8.689, 8.474], [0.064, 4.309, 8.523], [-4.728, 5.407, 9.796], [-7.482, 10.155, 10.319], [-0.644, 7.174, 10.213], [-4.436, 10.093, 10.39], [-1.513, 1.509, 10.406], [-1.856, 4.846, 10.669], [-3.312, 7.312, 10.782], [-6.05, 7.864, 10.699], [-5.953, 12.312, 10.775], [0.231, 3.445, 10.851], [-1.13, 8.2, 12.561], [0.051, 1.352, 12.763], [-4.213, 8.422, 12.898], [-5.548, 6.091, 12.858], [0.031, 5.788, 12.907], [-5.513, 10.709, 12.949], [-7.17, 8.465, 12.961], [1.705, 3.544, 12.997], [-2.707, 6.024, 13.186], [-1.468, 3.547, 13.23], [-4.344, 10.201, 15.241], [-8.737, 8.19, 15.343], [-0.74, 1.966, 15.293], [-1.965, 4.761, 15.475], [-3.1, 7.709, 15.218], [-5.837, 7.938, 15.274], [-7.292, 10.449, 15.111], [0.648, 4.366, 15.282], [-0.501, 7.036, 15.205], [-4.547, 5.416, 15.394], [-3.287, 9.062, 17.551], [-7.6, 7.296, 17.586], [0.429, 1.208, 17.64], [-0.836, 3.808, 17.677], [-2.156, 6.43, 17.58], [-6.144, 9.581, 17.513], [1.855, 3.484, 17.567], [0.605, 6.087, 17.643], [-3.748, 4.286, 17.887], [-4.93, 6.966, 17.732]]}}], "run_times": ["structure search with the learned potential PET-MAD, 2 runs (189 to 197 atoms): 1,069 to 1,606 s each on 16 vCPUs (AMD EPYC).", "r²SCAN relaxation in our DFT code (189 atoms): 484 s on 16 vCPUs (AMD EPYC).", "r²SCAN single point in our DFT code (189 atoms): 1,382 s on 16 vCPUs (Intel Xeon)."]}